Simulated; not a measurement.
{"formula": "BaTi(BO3)2", "space_group": "R-3", "property": "shifts of the vibrations at Γ with pressure", "method": {"name": "harmonic modes at Γ, from force constants by perturbation theory in r²SCAN, in cells with 2% less and more volume, with the shape and atoms relaxed", "program": "The DFT code, with our own scripts for the modes and their slopes", "known_error": "In our tests on 14 insulators without moments, half of 62 measured slopes, all under 10 cm⁻¹ per GPa, were met within 0.4, and nine in ten within 1.1."}, "notes": ["A Grüneisen parameter is −d ln ν/d ln V, and a slope is that times the frequency over the bulk modulus, both at zero pressure and 0 K.", "In our tests, two codes' Grüneisen parameters differed by up to 0.15 for lines above 170 cm⁻¹, and mostly by up to 0.4 for those from 90 to 150, and none under 90 was compared. For a line near 90 cm⁻¹ that pressure softens fast, they were −5.9 and −4.4.", "Polar modes are taken at their transverse frequencies.", "The remaining notes are on the crystal's structure and ground state.", "The gap in r²SCAN is typically 20 to 30% too narrow, by our tests."], "structure": {"cell": {"a": 5.039, "c": 16.418}, "sites": [["Ba", "3a", 0, 0, 0], ["Ti", "3b", 0, 0, 0.5], ["B", "6c", 0, 0, 0.2339], ["O", "18f", 0.0239, 0.4671, 0.9035]], "relaxed_in": "r²SCAN", "starting_structure": "a measured one from the Crystallography Open Database"}, "values": {"highest_mode_slope_cm-1_per_GPa": 7.2, "highest_mode_gruneisen_parameter": 0.5, "least_gruneisen_parameter_of_modes_from_50_cm-1": -2.8, "modes": [{"frequency_cm-1": 89, "symmetry": "Au", "allowed_in": "infrared", "gruneisen_parameter": 0.6, "slope_cm-1_per_GPa": 0.6, "kinetic_energy_and_motion": "Ba 47%, O 44%"}, {"frequency_cm-1": 108, "symmetry": "Eu", "allowed_in": "infrared", "gruneisen_parameter": 3.2, "slope_cm-1_per_GPa": 4.0, "kinetic_energy_and_motion": "Ba 53%, O 28%"}, {"frequency_cm-1": 130, "symmetry": "Eg", "allowed_in": "Raman", "gruneisen_parameter": -0.1, "slope_cm-1_per_GPa": -0.1, "kinetic_energy_and_motion": "O 90%; shifts BO₃ groups"}, {"frequency_cm-1": 142, "symmetry": "Ag", "allowed_in": "Raman", "gruneisen_parameter": -2.8, "slope_cm-1_per_GPa": -4.5, "kinetic_energy_and_motion": "O 99%; turns BO₃ groups"}, {"frequency_cm-1": 221, "symmetry": "Au", "allowed_in": "infrared", "gruneisen_parameter": 0.38, "slope_cm-1_per_GPa": 1.0, "kinetic_energy_and_motion": "O 90%; turns BO₃ groups"}, {"frequency_cm-1": 259, "symmetry": "Eu", "allowed_in": "infrared", "gruneisen_parameter": 0.13, "slope_cm-1_per_GPa": 0.4, "kinetic_energy_and_motion": "O 96%; turns BO₃ groups"}, {"frequency_cm-1": 319, "symmetry": "Eu", "allowed_in": "infrared", "gruneisen_parameter": 1.18, "slope_cm-1_per_GPa": 4.4, "kinetic_energy_and_motion": "Ti 64%, O 36%; stretches Ti–O"}, {"frequency_cm-1": 376, "symmetry": "Eg", "allowed_in": "Raman", "gruneisen_parameter": 1.25, "slope_cm-1_per_GPa": 5.4, "kinetic_energy_and_motion": "O 96%; turns BO₃ groups"}, {"frequency_cm-1": 393, "symmetry": "Ag", "allowed_in": "Raman", "gruneisen_parameter": 0.59, "slope_cm-1_per_GPa": 2.7, "kinetic_energy_and_motion": "O 72%, B 28%; shifts BO₃ groups"}, {"frequency_cm-1": 407, "symmetry": "Au", "allowed_in": "infrared", "gruneisen_parameter": 0.55, "slope_cm-1_per_GPa": 2.6, "kinetic_energy_and_motion": "Ti 76%, O 17%; stretches Ti–O"}, {"frequency_cm-1": 604, "symmetry": "Eu", "allowed_in": "infrared", "gruneisen_parameter": 0.41, "slope_cm-1_per_GPa": 2.9, "kinetic_energy_and_motion": "O 86%; bends BO₃ groups"}, {"frequency_cm-1": 617, "symmetry": "Eg", "allowed_in": "Raman", "gruneisen_parameter": 0.34, "slope_cm-1_per_GPa": 2.4, "kinetic_energy_and_motion": "O 89%; bends BO₃ groups"}, {"frequency_cm-1": 715, "symmetry": "Au", "allowed_in": "infrared", "gruneisen_parameter": -0.21, "slope_cm-1_per_GPa": -1.8, "kinetic_energy_and_motion": "B 80%, O 20%; bends BO₃ groups"}, {"frequency_cm-1": 742, "symmetry": "Ag", "allowed_in": "Raman", "gruneisen_parameter": -0.11, "slope_cm-1_per_GPa": -1.0, "kinetic_energy_and_motion": "B 71%, O 29%; bends BO₃ groups"}, {"frequency_cm-1": 1006, "symmetry": "Au", "allowed_in": "infrared", "gruneisen_parameter": 0.53, "slope_cm-1_per_GPa": 6.2, "kinetic_energy_and_motion": "O 99%; stretches B–O symmetrically"}, {"frequency_cm-1": 1035, "symmetry": "Ag", "allowed_in": "Raman", "gruneisen_parameter": 0.55, "slope_cm-1_per_GPa": 6.6, "kinetic_energy_and_motion": "O 100%; stretches B–O symmetrically"}, {"frequency_cm-1": 1215, "symmetry": "Eu", "allowed_in": "infrared", "gruneisen_parameter": 0.49, "slope_cm-1_per_GPa": 6.9, "kinetic_energy_and_motion": "B 76%, O 23%; stretches B–O antisymmetrically"}, {"frequency_cm-1": 1233, "symmetry": "Eg", "allowed_in": "Raman", "gruneisen_parameter": 0.5, "slope_cm-1_per_GPa": 7.2, "kinetic_energy_and_motion": "B 75%, O 25%; stretches B–O antisymmetrically"}], "bulk_modulus_GPa": 86, "percent_change_of_axes_for_1_percent_of_volume": {"a": 0.06, "c": 0.89}}, "ground_state": {"method": "r²SCAN", "program": "dft", "energy_above_hull_meV_per_atom": 0, "magnetic_order": "none"}, "notes_on_the_results": {"notes": ["A separate calculation of its harmonic spectrum, by frozen waves, found no imaginary mode at its own wavevectors."]}, "run_times": {"this_property": ["r²SCAN relaxation in a fixed cell, 5 runs (10 atoms, 400 k-points): from 4 s (2 steps) to 12 s (3 steps) on 16 vCPUs, summing to 39 s.", "r²SCAN DFPT Γ-point phonons with their ground state, 3 runs (10 atoms, 162 k-points): 13 to 17 s each on 16 vCPUs (AMD EPYC), summing to 45 s.", "Together these used 22 vCPU-minutes."]}}